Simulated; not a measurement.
{"formula": "TiNbMo2", "space_group": "Fm-3m", "property": "orbital make-up of the electronic states", "method": {"name": "r²SCAN, with Löwdin's projections of the states", "program": "our DFT code", "known_error": "In our tests on 61 crystals, our DFT code and VASP agreed within 0.05 eV on a centre and 1 point on a share nine times in ten, but another choice of orbitals often changes a share by 10 to 60% of itself, and typically moves a centre by 0.1 eV, or by 0.3 for an early metal's d and 0.7 for a metal's p."}, "notes": ["Our DFT code projects the states on free atoms' orbitals, made orthogonal by Löwdin's method, and our own script averages over energy, so counts and shares are approximate.", "A shell's centre is the mean energy of the middle 80% of its filled states, over all its element's atoms, and its marks are the means around their 10% and 90% points. Its count includes its share of the bonds, so a formally empty shell has one too.", "Energies are from the Fermi level, and states are counted down to −17 eV. A shell may have gaps between its marks, so its centre is a mean and needn't be a level. Weight in a distant band can pull a mark far out, and the centre too.", "Densities of states are of both spins, and are converged to about 5%, except beside narrow peaks and in dips. Those at the Fermi level are averaged over about 0.1 eV, so beside a steep edge they take in its tail.", "The rest of the states lies in shells that aren't named, such as most elements' outer s, or in no orbital, as between the atoms. Most metals' empty p shells aren't projected on, so their neighbours' counts and shares take in part of that weight."], "structure": {"cell": {"a": 6.373}, "sites": [["Ti", "4a", 0, 0, 0], ["Nb", "4b", 0.5, 0.5, 0.5], ["Mo", "8c", 0.25, 0.25, 0.25]], "relaxed_in": "r²SCAN", "starting_structure": "a calculated one from the Alexandria database"}, "values": {"filled_shells": {"Ti 3d": {"electrons_per_atom": 2.8, "centre_eV": -1.41, "lower_mark_eV": -3.2, "upper_mark_eV": -0.2}, "Nb 4d": {"electrons_per_atom": 4.2, "centre_eV": -2.02, "lower_mark_eV": -3.6, "upper_mark_eV": -0.4}, "Mo 4d": {"electrons_per_atom": 5.3, "centre_eV": -1.8, "lower_mark_eV": -3.5, "upper_mark_eV": -0.4}}, "states_at_the_fermi_level_per_eV_per_atom": 1.13, "mean_states_per_eV_per_atom_in_ranges_from_the_fermi_level": {"−1.5 to 0 eV": 1.34, "−0.3 to 0 eV": 1.4, "0 to 0.3 eV": 0.89, "0 to 1.5 eV": 0.55}, "shares_at_the_fermi_level_percent": {"Mo 4d": 50, "Ti 3d": 24, "Nb 4d": 12, "the rest": 13}, "states_at_the_fermi_level_per_eV_per_atom_of_its_element": {"Ti 3d": 1.1, "Nb 4d": 0.55, "Mo 4d": 1.13}}, "ground_state": {"method": "r²SCAN", "program": "our DFT code", "energy_above_hull_meV_per_atom": 48, "magnetic_order": "none"}, "notes_on_the_results": {"notes": ["Within 1.5 eV of the Fermi level the density of states, per eV and atom and averaged over about 0.1 eV, is highest (1.86) at −0.40 eV. It stays above half of that from −1.23 to +0.13 eV. Within 1.5 eV of the Fermi level it is lowest (0.28) at +1.20 eV."]}, "run_times": {"this_property": ["Our DFT code, r²SCAN single point with density of states (4 atoms, 10×10×10 k-mesh, 18×18×18 k-mesh for the density of states): 13 s on 4 vCPUs (AMD EPYC)."]}}